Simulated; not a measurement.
{"formula": "AgAsSe2", "space_group": "R-3m", "property": "the gap in a hybrid made for molecules, with unscreened exchange at long range", "method": {"name": "a long-range corrected hybrid, starting from the crystal as relaxed in r²SCAN", "program": "dft", "settings": {"hybrid": "LC-wPBE"}, "run_in": "LC-ωPBE", "as_run": ["The DFT code calculated the crystal as relaxed in r²SCAN, with no atom moved, in LC-ωPBE, which has no exact exchange at short range and 100% at long range, on PBE."], "in_general": "CAM-B3LYP (Yanai et al., 2004) and LC-ωPBE (Vydrov and Scuseria, 2006) lack a crystal's screening. Spin–orbit coupling and zero-point motion are left out. Allowing for those, in our tests CAM-B3LYP's gaps were 1 to 3 eV too wide in semiconductors and main-group oxides, and LC-ωPBE's 4 to 5, reaching 5 and 7 with partly filled d shells. CAM-B3LYP was within about 1 eV in alkali halides and alkaline-earth fluorides. The DFT code gives the levels and the moments. Our own scripts find the band edges, taking levels between the k-mesh's points from a like hybrid of shorter range."}, "notes": ["The DFT code calculated the crystal as relaxed in r²SCAN, with no atom moved, in LC-ωPBE, which has no exact exchange at short range and 100% at long range, on PBE."], "structure": {"cell": {"a": 3.892, "c": 19.619}, "sites": [["Ag", "3a", 0, 0, 0], ["As", "3b", 0, 0, 0.5], ["Se", "6c", 0, 0, 0.2454]], "relaxed_in": "r²SCAN", "starting_structure": "a measured one from the Crystallography Open Database"}, "values": {"band_gap_by_LC-ωPBE_in_eV": 4.02}, "notes_on_the_results": {"notes": ["Band gap (LC-ωPBE): 4.02 eV, indirect, from a point near k = (0.21, 0.21, 0) to a point near k = (0, 0.18, 0.35). The least direct gap is 4.97 eV, at a point near k = (0, 0.18, 0.19). r²SCAN's own gap is 0.11 eV, and its least direct gap is 0.94 eV. Here k is in the reciprocal axes of the conventional cell."]}, "run_times": {"this_calculation": ["LC-ωPBE single point (4 atoms, 196 k-points): 26 s on 16 vCPUs (AMD EPYC).", "The DFT code, double-range-separated hybrid single point with band energies (4 atoms, 196 k-points, bands at 8 k-points): 31 s on 16 vCPUs (AMD EPYC).", "Together these used 15 vCPU-minutes."]}}